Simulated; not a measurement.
{"formula": "ZrP2S7", "space_group": "Fddd", "property": "surface energy and band edges", "of": {"face": "(1 1 1)", "termination": "2 S, with S at 0.89 Å, P at 1.12 Å and 2 S at 1.41 Å beneath it as cut"}, "method": {"name": "r²SCAN+rVV10 on a slab, with HSE06 for the band edges that are marked so", "program": "dft", "known_error": "In our tests on ten faces, ionisation energies were on average 0.4 eV off in HSE06 and 0.8 in r²SCAN, and up to 1.1 and 1.7 too low (MgO), and seven faces' affinities 0.3 and 0.4 eV off on average, and up to 0.9 and 1.2; the surface energy is untested."}, "notes": ["The band edges are the crystal's own, and leave out the face's states in the gap.", "The cut isn't flat, but goes round some atoms.", "The cut breaks 1.5 P–S (2.01 Å) and 1.5 Zr–S (2.74 Å) bonds per nm², for the two new faces together.", "The slab is bare and stoichiometric. A learned potential (PET-OMat) chose its cut and starting positions, from which r²SCAN+rVV10 relaxed it, with its middle held. A reconstruction may have been missed.", "The remaining notes are on the crystal's structure and ground state.", "The gap in r²SCAN+rVV10 is typically 20 to 30% too narrow, by our tests."], "caution": "Some of these results are doubtful; see the notes after them.", "values": {"surface_energy_J_per_m2": 0.25, "ionisation_energy_eV": 6.38, "electron_affinity_eV": 4.54, "ionisation_energy_hse06_eV": 6.76, "electron_affinity_hse06_eV": 4.26, "gap_at_face_eV": 1.67, "filled_surface_states_above_valence_top_eV": 0.18, "tensile_surface_stress_averaged_over_directions_N_per_m": -0.1, "outer_atoms_move_out_from_slab_middle_A": {"S": {"least": -0.75, "greatest": -0.08}}}, "structure": {"origin_choice": 2, "cell": {"a": 8.622, "b": 14.912, "c": 29.794}, "sites": [["Zr", "16g", 0.125, 0.125, 0.0152], ["P", "32h", 0.1294, 0.317, 0.182], ["S", "16f", 0.125, 0.4011, 0.125], ["S", "32h", 0.0318, 0.2836, 0.4242], ["S", "32h", 0.0751, 0.0039, 0.9474], ["S", "32h", 0.0889, 0.3441, 0.732]], "relaxed_in": "r²SCAN+rVV10", "starting_structure": "a calculated one from the Materials Project", "slab": {"atoms": 120, "thickness_A": 21.7, "surface_cell": {"a": 8.61, "b": 15.51, "gamma": 98.0}}}, "ground_state": {"method": "r²SCAN+rVV10", "program": "dft", "energy_above_hull_meV_per_atom": 0, "magnetic_order": "none"}, "notes_on_the_results": {"notes": ["Relaxing forms new S–S bonds of 2.05 Å.", "It moves S atoms by up to 2.4 Å, so the values are of a face that has rearranged, and may no longer end as it was cut."]}, "run_times": {"this_property": ["The learned potential PET-OMat, first guess at the structure, which DFT may not use (40 atoms): 11 s on 4 vCPUs (AMD EPYC).", "The learned potential PET-OMat, screening and relaxations of candidate slabs, 4 runs: from 3.3 min (at most 128 atoms, 1 face) to 12 min (at most 128 atoms, 13 faces) on 16 vCPUs, summing to 23 min.", "r²SCAN+rVV10 relaxation in a fixed cell, 6 runs (cell with vacuum): from 94 s (80 atoms, 4 k-points, 8 steps) to 7.8 min (200 atoms, 4 k-points, 8 steps) on 16 vCPUs (AMD EPYC), summing to 22 min.", "r²SCAN+rVV10 single point, 12 runs: from 12 s (40 atoms, 24 k-points) to 3.0 min (200 atoms, 4 k-points, cell with vacuum) on 16 vCPUs (AMD EPYC), summing to 13 min.", "r²SCAN+rVV10 single point with band energies, 4 runs: from 13 s (40 atoms, 15 k-points, bands at 1 k-point) to 8.0 min (200 atoms, 4 k-points, bands at 14 k-points, cell with vacuum) on 16 vCPUs (AMD EPYC), summing to 19 min.", "HSE06 single point with band energies (40 atoms, 9 k-points, bands at 3 k-points): 41 s on 32 vCPUs (AMD EPYC).", "HSE06 single point, 2 runs (cell with vacuum): 31 min (80 atoms, 2 k-points) and 41 min (120 atoms, 1 k-point) on 32 vCPUs.", "HSE06 single point (120 atoms, 1 k-point, cell with vacuum): 9.6 min on 16 vCPUs (AMD EPYC).", "Together these used 62 vCPU-hours.", "These runs were for 3 cuts of its faces together."]}}